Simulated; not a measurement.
{"film": "amorphous InGaZnO₄ of low density (5.24 g/cm³)", "defect": "one H in an oxygen vacancy", "series": "Single H atoms in oxygen vacancies in amorphous InGaZnO₄ of low density (5.24 g/cm³), from site to site", "method": "Plane-wave PAW DFT in our DFT code, at the one k-point (¼, ¼, ¼) and at the film's own fixed lattice. r²SCAN found the structures, with the middle of a smooth cutoff at 330 eV in the searches and then at 540 eV. HSE06, DD-PBE0 and HISS are single points at those structures, at 510 eV. DD-PBE0 has 1/ε∞ = 0.307 of exact exchange, by the film's calculated ε∞, and HISS is a double range-separated hybrid. An even number of electrons was relaxed without spin, and then tested for a lower magnetic state in r²SCAN, but in the hybrids only at saddles with a narrow gap. \"HSE06, relaxed\" is no single point, but has each structure converged again in HSE06. At each charge DFT relaxed starting structures about the site, and for a full shell that stayed there a learned potential proposed more. The lowest form at the site was taken, which needn't be the lowest in the cell. Where hops were searched, it then settled, step by step, into any lower minimum that it reaches with its electrons kept, either over less than 0.2 eV or, if that minimum is no hop away, by a way no higher than its lowest hop. Values are for the settled form unless they say otherwise. Only forms with the H on metal were searched, and a hydroxyl beside trapped electrons may lie lower. Further electrons count as the defect's if a metal within 4.2 Å of the H has a good share of them, so their trap may be a new bond beside it. Some starts at −1 moved metals or an O by 1 to 3 Å to make room for one, and how fast such a form arises is unknown. The learned potential followed up only the first round of those starts, and only where that gave a new or lower form. A formation energy has the Fermi level at the conduction edge, counts O from ½O₂ and H from ½H₂ at rest, and has Kumagai and Oba's correction for a charge's images. A level (q/q′) is the Fermi level at which those charges tie. Levels are counted from the same method's conduction edge in the perfect cell, with its atoms at rest, so a negative one is in the gap and a positive one in the band. That edge is at Γ, from a 2×2×2 mesh. Electrons that spread over more than a quarter of the atoms are the band's, and give no value. Atoms' shares and charges, lengths and harmonic wavenumbers are r²SCAN's. A free energy adds the ideal gas and three modes for each atom that comes or goes, and no other change in the film's vibrations or edges. To see whether the glass itself had relaxed, each full shell's form was undone, with any missing O put back in the best of up to 25 holes. A form one hop away wasn't, and may include such a gain. It's the end of one of the lowest few hops, and others may end lower. In, Ga and Zn count as bonded to O within 2.65, 2.35 and 2.5 Å, and to H within 2.45, 2.2 and 2.25. A bond to O is broken or made if it passes that by 0.15 Å on both sides. Coordinates are in Å from the O, the vacant site, the H or the middle of two H.", "film's_making": "The film is modelled by 8 cubic, periodic and stoichiometric cells of 168 atoms, with no surface and no hydrogen of their own. A learned potential cooled each from a melt, at 10 K/ps from 1,900 to 700 K, in a swollen box that it then released, which left it less dense, with wider voids. r²SCAN relaxed the cells to zero pressure, though a cube keeps a shear stress of about 1 GPa, and aged them: it put a vacancy (neutral, and +2) or a proton at each O, or a hydride beside each metal atom, relaxed, undid that and relaxed again, and kept any form that was over 0.04 eV lower with no O–O or metal–metal bond. A wider search can still find lower ones. A sputtered or ALD film isn't made so, and its structure may differ.", "known_errors": "At 34 sites r²SCAN's search was repeated with twice the effort and another seed. Of their 60 forms, 49 kept their energy within 0.05 eV. Seven came out lower, by up to 0.4 eV (about 30% of r²SCAN's gap), and four higher, by up to 0.75. Forms in five compositions were relaxed again in cells eight times as large, in r²SCAN at the lower cutoff and with no new search. Some bare vacancies then gave their electrons to the band, and fell by 0.4 to 1.5 eV (30% of r²SCAN's gap or more), so the small cell can hold forms that a film wouldn't. They were all three neutral ones whose filled level lay within 0.3 eV of the conduction edge, three of 13 from there to 0.7, and seven of nine at +1 within 0.6, but none of 13 deeper forms. With electrons kept at the defect, 39 levels moved by 0.05 eV (root mean square; 4% of that gap), and 81 formation energies by 0.06, but 20 others, in which more than five atoms move over 0.5 Å, by 0.18 (15%). At the same structures, 16 r²SCAN levels differed in VASP by 0.04 eV, and 40 formation energies by 0.07 (root mean squares; 3 and 5% of the gap). From each method's conduction edge, 29 levels lay on average 0.57 eV higher in r²SCAN than in the RPA with G₀W₀'s edge, and 0.40 higher in HSE06 (19 and 14% of G₀W₀'s gap). DD-PBE0's and HISS's differed from the RPA's by 2 and 5% of it (root mean squares), though their gaps are 17% wider. Those tests were made before starts that rearrange the film were added at −1. With about twice the starts, that form's energy then stayed within 0.05 eV at 11 of 16 sites, fell at two, by up to 0.7 eV (about half of r²SCAN's gap), and rose at three, by up to 0.5. In cells eight times as large, 20 forms with two electrons trapped beside one H were relaxed again too. Five of the nine whose filled level lay over r²SCAN's conduction edge or within 0.3 eV of it gave them to the band, but none of 11 deeper ones. With their electrons kept, their levels moved by 0.05 eV (root mean square; 3% of r²SCAN's gap). ", "lab_check": "We found no measured thermodynamic level or formation energy of this defect in an amorphous film, so those and their trends with composition are unchecked. In crystalline ZnO, r²SCAN makes H on an O site a shallow donor, as is observed. Five of hydrogen's harmonic wavenumbers in crystalline ZnO and In₂O₃ were 5.3% from measured ones in r²SCAN (root mean square, with the stretches' anharmonicity taken out), which just misses our bar of 5%. This defect's two were 8% low and 5% high. HSE06's gap of amorphous InGaZnO₄ is 21% under measured ones, and DD-PBE0's and HISS's are 8 to 9% over.", "cell": {"atoms": "In24 Ga24 Zn24 O96", "side_Å": 13.43, "film's_density_g/cm³": 5.24}, "site": "cell 7, site 142 (Ga2Zn2), an O that was chosen at random, apart from its cell's others", "that_O_in_the_perfect_film": {"its_metals_(and_how_many_O_each_has)": "Ga at 1.86 Å (4 O), Ga at 1.90 Å (4 O), Zn at 2.03 Å (4 O), Zn at 2.27 Å (4 O)", "Bader_charge_e": -1.33, "electron's_potential_energy_over_the_mean_at_O_eV": -0.65, "atoms_within_3.5_Å_xyz": "O 0.00 0.00 0.00; Ga 0.49 -1.02 1.47; Ga 1.27 0.97 -1.04; Zn -1.80 -0.39 -0.85; Zn -0.78 2.04 0.63; O 0.47 2.60 -0.67; O 0.49 0.15 2.87; O -2.55 1.41 0.08; O 2.96 0.52 -0.50; O 1.94 -2.07 1.13; O -0.76 -2.32 1.89; O 1.23 0.49 -2.82; O -1.94 0.64 -2.48; O -2.72 -1.96 -0.47"}, "cell's_gap_eV": {"r²SCAN": 1.35, "HSE06": 2.48, "DD-PBE0": 3.72, "HISS": 3.36, "HSE06, relaxed": 2.5}, "calculated_static_permittivity_in_the_correction": 10.0, "charges": [{"charge": "+1", "starting_structures": "28", "hydrogen_is": "H on metal", "hydrogen": [{"nearest_O_Å": 2.737, "its_metals": "Ga at 1.70 Å (3 O), Ga at 1.78 Å (3 O)", "Bader_charge_e": -0.47}], "from_the_chosen_site_Å": 0.39, "film's_change": {"furthest_move": "Zn by 1.54 Å", "move_over_0.5_Å": "1 Zn", "bonds_broken": "2 Zn–O", "bonds_made": "2 Zn–O"}, "atoms_within_3.5_Å_xyz": "H 0.00 0.00 0.00; Ga 0.17 -0.86 1.45; Ga 0.97 1.12 -0.98; O 0.11 2.67 -0.58; O 1.61 -1.93 1.16; O 2.66 0.68 -0.48; O 0.14 0.34 2.80; Zn -1.21 2.50 0.71; O 0.85 0.62 -2.75; O -1.12 -2.11 1.83; Zn 2.98 -1.32 -0.08; O -2.84 1.65 0.24; O 2.24 -1.84 -1.85", "H's_wavenumbers_cm⁻¹": [1559, 886, 694], "formation_energy_eV": {"r²SCAN": 3.93, "HSE06": 4.03, "DD-PBE0": 4.58, "HISS": 4.59, "HSE06, relaxed": 4.05}, "of_which_the_images'_correction_in_r²SCAN_eV": 0.12, "a_lower_form_one_hop_away": {"hop": "from H on metal to a hydroxyl", "barrier_in_r²SCAN_eV": 1.58, "formation_energy_eV": {"r²SCAN": 3.47, "HSE06": 3.62, "DD-PBE0": 4.26, "HISS": 4.43, "HSE06, relaxed": 3.66}}, "to_add_for_a_free_energy_eV": {"for its H, against 0.05 bar of H₂": {"100 °C": 0.31, "250 °C": 0.43}, "note": "Those two gases can't be in equilibrium together. In H₂, water sets a far lower potential for O, which wasn't calculated."}}, {"charge": "0", "starting_structures": "11, of which 4 gave electrons to the conduction band and 1 trapped their charge elsewhere in the film", "hydrogen_is": "H on metal", "hydrogen": [{"nearest_O_Å": 2.752, "its_metals": "Ga at 1.57 Å (3 O)", "Bader_charge_e": -0.42}], "trapped_electrons": {"of_the_highest_filled_level": "In with 3 O has 39% (and gains 0.55 e)"}, "from_the_chosen_site_Å": 0.38, "film's_change": {"furthest_move": "In by 1.73 Å", "move_over_0.5_Å": "1 In, 1 Zn and 1 Ga", "bonds_broken": "2 In–O and 2 Zn–O", "bonds_made": "1 Ga–O and 2 Zn–O"}, "trapped_electrons'_Kohn–Sham_level_eV": {"r²SCAN": -0.49, "HSE06": -1.04, "DD-PBE0": -2.13, "HISS": -1.57, "HSE06, relaxed": -1.05}, "formation_energy_eV": {"r²SCAN": 5.04, "HSE06": 4.9, "DD-PBE0": 4.91, "HISS": 5.06, "HSE06, relaxed": 4.9}}, {"charge": "−1", "starting_structures": "69, of which 28 gave electrons to the conduction band, 5 trapped their charge elsewhere in the film and 6 went to another place or bonding", "hydrogen_is": "H on metal", "hydrogen": [{"nearest_O_Å": 2.889, "its_metals": "Zn at 1.60 Å (3 O)", "Bader_charge_e": -0.46}], "trapped_electrons": {"of_the_highest_filled_level": "Ga with 3 O has 16% (and gains 0.67 e), Ga with 3 O has 13% (and gains 0.54 e), Zn with 3 O has 6% (and gains 0.19 e)", "closest_of_those_metals": "Ga–Ga at 2.56 Å, against 3.29 in the perfect film"}, "from_the_chosen_site_Å": 2.79, "film's_change": {"furthest_move": "Zn by 1.55 Å", "move_over_0.5_Å": "1 Zn", "bonds_broken": "2 Zn–O", "bonds_made": "1 Zn–O"}, "atoms_within_3.5_Å_xyz": "H 0.00 0.00 0.00; Zn -1.40 0.75 -0.19; In 1.95 -1.64 -0.75; Ga 2.13 1.16 -1.50; O 1.49 -0.29 -2.46; O 2.89 0.15 -0.19; O -1.95 0.12 -2.17; O -2.76 0.19 1.09; O 1.24 2.62 -0.88; O 0.21 -2.73 -1.36; In -0.49 -1.23 -2.83; Ga 0.51 1.37 2.93; O -1.88 2.61 -0.71; Ga 1.19 2.91 1.01; O -0.72 -0.03 3.42", "H's_wavenumbers_cm⁻¹": [1551, 576, 562], "trapped_electrons'_Kohn–Sham_level_eV": {"r²SCAN": -0.85, "HSE06": -1.56, "DD-PBE0": -2.66, "HISS": -2.14, "HSE06, relaxed": -1.55}, "formation_energy_eV": {"r²SCAN": 4.96, "HSE06": 4.75, "DD-PBE0": 4.37, "HISS": 4.87, "HSE06, relaxed": 4.7}, "of_which_the_images'_correction_in_r²SCAN_eV": 0.13, "to_add_for_a_free_energy_eV": {"for its H, against 0.05 bar of H₂": {"100 °C": 0.28}, "note": "Those two gases can't be in equilibrium together. In H₂, water sets a far lower potential for O, which wasn't calculated."}}], "level_(+1/−1)_from_the_conduction_edge_eV": {"r²SCAN": 0.52, "HSE06": 0.36, "DD-PBE0": -0.11, "HISS": 0.14, "HSE06, relaxed": 0.32}, "that_level_with_the_lower_forms_one_hop_away_eV": {"r²SCAN": 0.74, "HSE06": 0.56, "DD-PBE0": 0.06, "HISS": 0.22, "HSE06, relaxed": 0.52}, "stable_charge_at_the_conduction_edge,_before_any_hop": {"r²SCAN": "+1", "HSE06": "+1", "DD-PBE0": "−1", "HISS": "+1", "HSE06, relaxed": "+1"}, "those_methods_agree_on_it": false, "formation_energy_of_this_site's_vacancy_with_no_H,_before_any_settling_elsewhere,_by_charge_eV": {"+2": {"r²SCAN": 3.56, "HSE06": 3.73, "DD-PBE0": 4.8, "HISS": 4.61, "HSE06, relaxed": 3.81}, "0": {"r²SCAN": 4.25, "HSE06": 4.13, "DD-PBE0": 4.25, "HISS": 4.56, "HSE06, relaxed": 4.13}}, "energy_of_filling_it_from_H₂,_for_each_H,_with_electrons_at_the_conduction_edge_eV": {"from charge 0 to +1": {"r²SCAN": -0.32, "HSE06": -0.11, "DD-PBE0": 0.33, "HISS": 0.03, "HSE06, relaxed": -0.07}, "from charge +2 to +1": {"r²SCAN": 0.36, "HSE06": 0.29, "DD-PBE0": -0.22, "HISS": -0.02, "HSE06, relaxed": 0.24}}, "repeats": [{"method": "Exact exchange with RPA correlation in our DFT code, on r²SCAN's orbitals, with a screening cutoff of 200 eV and at the same k-point and structures. The program warns of so coarse a mesh, but in one InGaZnO₄ cell a 2×2×2 one moved a level and two barriers by under 0.01 eV (about 1% of a barrier). The gap and the edge are G₀W₀'s, on r²SCAN, with a 2×2×2 mesh and a screening cutoff of 100 eV, and the images' correction is r²SCAN's.", "cell's_gap_eV": 3.03, "level_(+1/−1)_from_the_conduction_edge_eV": -0.04}], "notes": ["At charge 0, in r²SCAN, the highest filled level lies over the conduction edge or within 0.6 eV of it, so in a larger cell the band may take its electrons.", "At charge −1, a start whose charge was trapped further off, and so doesn't count as this defect's, lay 0.6 eV lower in the search.", "At charge −1, a start in which the vacancy or its H went to another place or bonding lay 0.6 eV lower in the search.", "In DD-PBE0, the other charge is the stable one after that hop."], "note_on_the_runs": "A run of rough relaxations has up to four, with the time of all and the steps of the longest.", "run_times": ["rough r²SCAN relaxations of a search, in our DFT code, 20 runs (168 atoms): 51 to 792 s each on 8 vCPUs (AMD EPYC).", "relaxations with a learned potential, and not DFT, 2 runs (168 atoms): 6 to 8 s each on one shared H100.", "rough r²SCAN relaxations of a search, in our DFT code, 34 runs (168 atoms): 166 to 3,679 s each on 4 vCPUs (AMD EPYC, Intel Xeon).", "r²SCAN relaxation and single point, in our DFT code, 3 runs (168 atoms): 303 to 532 s each on 8 vCPUs (AMD EPYC).", "single points in HSE06, DD-PBE0, HISS, with the search for lower states, in our DFT code, 2 runs (168 atoms): 51 to 53 s each on one H200.", "HSE06 relaxation and single point, in our DFT code, 2 runs (168 atoms): 24 to 26 s each on one H200.", "r²SCAN force constants by finite differences, in our DFT code, 3 runs (168 atoms): 181 to 281 s each on 8 vCPUs (AMD EPYC).", "single points in HSE06, DD-PBE0, HISS, with the search for lower states, in our DFT code, 2 runs (168 atoms): 40 to 130 s each on one H100.", "HSE06 relaxation and single point, in our DFT code, 2 runs (168 atoms): 24 to 75 s each on one H100.", "the molecule O₂ in each method, in our DFT code (2 atoms): 46 s on one H200.", "the molecule H₂ in each method, in our DFT code (2 atoms): 47 s on one H200.", "single point with r²SCAN, then GW, in our DFT code (168 atoms): 41 s on one H200.", "single point with r²SCAN, then the RPA, in our DFT code (168 atoms): 120 s on one H200.", "single point with r²SCAN, then the RPA, in our DFT code (168 atoms): 339 s on one H100.", "r²SCAN relaxation and single point, in our DFT code (168 atoms): 15 s on one H200.", "single points in r²SCAN, HSE06, DD-PBE0, HISS, with the search for lower states, in our DFT code (168 atoms): 134 s on one H200.", "single points in HSE06, with the search for lower states, in our DFT code (168 atoms): 38 s on one H200."]}